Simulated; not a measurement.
{"conductor": "Ti (hcp)", "space_group": "P6_3/mmc (194)", "shape": "a free-standing (10-10) film with both faces ending in Ti that, as cut, lies 0.85 Å above the next layer", "atoms_in_the_bare_cut's_repeat": "Ti14", "nominal_thickness_nm_at_r²SCAN's_lattice": 1.78, "series": ["The (10-10) films of Ti (hcp) with both faces ending in Ti that, as cut, lies 0.85 Å above the next layer", "Conductors' bare films of about 1.8 nm in thickness"], "about": "The ballistic conductance counts the channels that are open along the current, with the atoms at rest. It's the most that this perfect periodic structure could pass, with ideal contacts, and isn't a resistivity: a real line conducts far less once it's longer than a mean free path, and roughness can scatter its surface's states most.", "method": "Plane-wave PAW DFT in VASP, in r²SCAN, PBEsol and RPBE, at 450 eV, with the datasets Ti_pv, about 15 Å of vacuum and no dipole correction. The structure is r²SCAN's, and in PBEsol and RPBE it's scaled evenly to that method's own bulk volume, without being relaxed again. The self-consistent run, which gives the work function, has a Gaussian smearing of 0.06 eV, and k-points that span 70 Å or more. In its fixed potential we took the bands and their slopes at 160 k-points in r²SCAN. Our own script then continued each level linearly across its cell of that mesh, found the chemical potential at 300 K, and averaged the number of open channels over the electrons' energies. The bulk's values are calculated likewise, along the same direction. The nominal thickness is that of a layer that holds the conductor's atoms at the bulk's mean volume for an atom. The excess energy is at 0 K, over as much of the bulk crystal as its atoms make. 1 fΩ m² is 10⁻¹⁵ Ω m², and one quantum is 77.5 µS.", "structure_found_by": "It's a flat cut through the crystal. It keeps r²SCAN's bulk lattice along its plane, in the shortest repeat. PBEsol relaxed all its atoms, both as cut and from a shaken start with no symmetry. The shaken one ended no lower, to within 6 meV, so r²SCAN then relaxed the other. Longer repeats and other packings weren't searched, so it needn't be the lowest form, and a real film might reconstruct or break up. r²SCAN's relaxation has 0.1 eV of smearing, and k-points that span 40 Å or more. With those it also tried a start with parallel moments and one with mixed signs. The cell is 0.182 eV lower with moments, so it was relaxed again with them, and the other methods start from those. Each method's final run also started from larger moments, whose state is taken, with no further relaxation, if it's over 3 meV lower. Another magnetic order may be lower still.", "tests": "Our sums gave free electrons' exact conductance within 1% in one, two and three dimensions, but they can miscount at a node or a small gap, usually upwards, unless the mesh there is very fine. Several metals' bulk conductances are within about 1% of those that a second code, our DFT code, gave by another method, and CoSi's and CuAl2's within 3%. A finer mesh moved most tested bulks' by at most about 1%. In seven films, of Cu, Ru, Mo, NiAl, MoP, CoSi and NbAs, a cutoff of 600 eV, 5 Å more vacuum, denser k-points or a finer mesh for the bands moved r²SCAN's conductance by at most 1.1%, its excess energy by 0.4% and its work function by 0.03 eV (0.7%). ", "lab_check": "The conductance hasn't been checked against measurements. The work functions missed our check, on 24 clean faces of ten elements, in films of 1.5 nm or more, against Derry, Kern and Worth's recommended values (as arXiv:1902.07811 quotes them). On average r²SCAN's were 0.28 eV (5.9%) off, PBEsol's 0.20 eV (4.2%) and RPBE's 0.41 eV (8.7%), mostly too low, where our mark was 5%. Their changes between faces were 38 to 43% off, against a mark of 35%, though about 89% had the right sign.", "doubts": ["Some of these results are doubtful; see the notes after them."], "results": {"r²SCAN": {"ballistic_conductance_along": {"[1-210]": {"in_quanta_of_2e2_over_h_per_nm_of_width": 12.8, "per_area_of_the_cross_section_per_fOhm_m2": 0.556, "the_bulk's_per_fOhm_m2": 0.612, "over_the_bulk's": 0.909, "quanta_with_the_chemical_potential_shifted_by_eV": {"-0.2": 12.5, "-0.1": 12.3, "+0.1": 14.1, "+0.2": 15.7}, "percent_in_the_up_spin": 57, "conductivity_over_the_bulk's_if_all_states_had_one_lifetime": 0.785}, "[0001]": {"in_quanta_of_2e2_over_h_per_nm_of_width": 13.1, "per_area_of_the_cross_section_per_fOhm_m2": 0.57, "the_bulk's_per_fOhm_m2": 0.686, "over_the_bulk's": 0.831, "quanta_with_the_chemical_potential_shifted_by_eV": {"-0.2": 10.4, "-0.1": 11.8, "+0.1": 14.4, "+0.2": 17.3}, "percent_in_the_up_spin": 50, "conductivity_over_the_bulk's_if_all_states_had_one_lifetime": 0.692}}, "density_of_states_at_the_chemical_potential_per_eV_and_atom_of_the_conductor": 0.857, "the_bulk's_density_of_states": 0.801, "work_function_eV": 4.1, "excess_energy_eV_per_atom": 0.259, "excess_energy_per_nominal_surface_J_m2": 2.13, "moments_in_the_atoms'_spheres_muB": {"least": -0.19, "most": 1.05, "sum": 2.42}}, "PBEsol": {"lengths_scaled_by": 0.9885, "ballistic_conductance_along": {"[1-210]": {"in_quanta_of_2e2_over_h_per_nm_of_width": 15.4, "per_area_of_the_cross_section_per_fOhm_m2": 0.679, "the_bulk's_per_fOhm_m2": 0.653, "over_the_bulk's": 1.04, "quanta_with_the_chemical_potential_shifted_by_eV": {"-0.2": 13.1, "-0.1": 15.0, "+0.1": 17.9, "+0.2": 22.6}, "percent_in_the_up_spin": 56, "conductivity_over_the_bulk's_if_all_states_had_one_lifetime": 0.814}, "[0001]": {"in_quanta_of_2e2_over_h_per_nm_of_width": 12.2, "per_area_of_the_cross_section_per_fOhm_m2": 0.536, "the_bulk's_per_fOhm_m2": 0.739, "over_the_bulk's": 0.726, "quanta_with_the_chemical_potential_shifted_by_eV": {"-0.2": 10.4, "-0.1": 10.9, "+0.1": 14.8, "+0.2": 18.0}, "percent_in_the_up_spin": 53, "conductivity_over_the_bulk's_if_all_states_had_one_lifetime": 0.461}}, "density_of_states_at_the_chemical_potential_per_eV_and_atom_of_the_conductor": 1.2, "the_bulk's_density_of_states": 0.924, "work_function_eV": 3.96, "excess_energy_eV_per_atom": 0.263, "excess_energy_per_nominal_surface_J_m2": 2.22, "moments_in_the_atoms'_spheres_muB": {"least": -0.02, "most": 0.27, "sum": 0.86}}, "RPBE": {"lengths_scaled_by": 1.0106, "ballistic_conductance_along": {"[1-210]": {"in_quanta_of_2e2_over_h_per_nm_of_width": 14.5, "per_area_of_the_cross_section_per_fOhm_m2": 0.623, "the_bulk's_per_fOhm_m2": 0.62, "over_the_bulk's": 1.0, "quanta_with_the_chemical_potential_shifted_by_eV": {"-0.2": 13.9, "-0.1": 14.4, "+0.1": 16.0, "+0.2": 20.2}, "percent_in_the_up_spin": 56, "conductivity_over_the_bulk's_if_all_states_had_one_lifetime": 0.848}, "[0001]": {"in_quanta_of_2e2_over_h_per_nm_of_width": 11.7, "per_area_of_the_cross_section_per_fOhm_m2": 0.503, "the_bulk's_per_fOhm_m2": 0.69, "over_the_bulk's": 0.729, "quanta_with_the_chemical_potential_shifted_by_eV": {"-0.2": 10.1, "-0.1": 10.4, "+0.1": 14.0, "+0.2": 17.8}, "percent_in_the_up_spin": 54, "conductivity_over_the_bulk's_if_all_states_had_one_lifetime": 0.488}}, "density_of_states_at_the_chemical_potential_per_eV_and_atom_of_the_conductor": 1.12, "the_bulk's_density_of_states": 0.956, "work_function_eV": 3.75, "excess_energy_eV_per_atom": 0.232, "excess_energy_per_nominal_surface_J_m2": 1.87, "moments_in_the_atoms'_spheres_muB": {"least": -0.07, "most": 0.4, "sum": 1.22}}}, "agreement_on_the_conductance_per_area": {"[1-210]": {"range_across_methods_as_percent_of_their_mean": 20, "it_is": "above the bulk's in some methods, and below it in others"}, "[0001]": {"range_across_methods_as_percent_of_their_mean": 12, "it_is": "below the bulk's in every method"}}, "inside_the_film": {"about": "In r²SCAN. The shares of the conductance along [1-210] weigh each state by its projections on the atoms' spheres, which favour d orbitals.", "layers": 14, "spacings_of_the_top_layers_in_the_bulk_and_here_A": [[0.847, 0.807], [1.695, 1.618], [0.847, 0.874]], "percent_of_the_conductance_by_layer_from_the_top": [["Ti", 10.3], ["Ti", 7.8], ["Ti", 6.0], ["Ti", 6.2], ["Ti", 6.5], ["Ti", 6.5], ["Ti", 6.9], ["Ti", 6.9], ["Ti", 6.4], ["Ti", 6.5], ["Ti", 6.1], ["Ti", 5.9], ["Ti", 7.7], ["Ti", 10.2]]}, "structure_in_r²SCAN": {"repeat_A": [[2.9357, 0.0, 0.0], [0.0, 4.6383, 0.0]], "currents'_directions": {"[1-210]": [1.0, 0.0, 0.0], "[0001]": [0.0, 1.0, 0.0]}, "atoms_A": [["Ti", 1.468, 5.798, 7.591], ["Ti", 0.0, 3.479, 8.398], ["Ti", 0.0, 5.798, 10.016], ["Ti", 1.468, 3.479, 10.89], ["Ti", 1.468, 5.798, 12.571], ["Ti", 0.0, 3.479, 13.431], ["Ti", 0.0, 5.798, 15.122], ["Ti", 1.468, 3.479, 15.978], ["Ti", 1.468, 5.798, 17.669], ["Ti", 0.0, 3.479, 18.529], ["Ti", 0.0, 5.798, 20.21], ["Ti", 1.468, 3.479, 21.084], ["Ti", 1.468, 5.798, 22.702], ["Ti", 0.0, 3.479, 23.509]], "their_moments_muB": [1.05, 0.19, 0.07, -0.18, 0.04, 0.04, 0.0, 0.0, 0.04, 0.04, -0.18, 0.07, 0.19, 1.05]}, "notes_on_the_results": {"doubts": ["It has moments in r²SCAN, unlike the bulk in these runs. r²SCAN tends to overestimate a metal's moments, so they may be too large or spurious.", "The methods differ by over half on the largest moment, which is part of their spread."]}, "run_times": ["r²SCAN relaxation of a bulk crystal, in VASP, 2 runs (2 atoms): 20 to 37 s each on 16 vCPUs (Intel Xeon).", "r²SCAN bands of a bulk crystal, in VASP (2 atoms): 178 s on 16 vCPUs (AMD EPYC).", "PBEsol relaxation of a bulk crystal, in VASP, 2 runs (2 atoms): 11 to 24 s each on 16 vCPUs (AMD EPYC, Intel Xeon).", "PBEsol bands of a bulk crystal, in VASP (2 atoms): 70 s on 16 vCPUs (AMD EPYC).", "RPBE relaxation of a bulk crystal, in VASP, 2 runs (2 atoms): 8 to 22 s each on 16 vCPUs (AMD EPYC, Intel Xeon).", "RPBE bands of a bulk crystal, in VASP (2 atoms): 111 s on 16 vCPUs (Intel Xeon).", "PBEsol relaxation of a film, in VASP, 2 runs (14 atoms): 530 to 1,089 s each on 16 vCPUs (AMD EPYC).", "r²SCAN relaxation of a film, in VASP, 2 runs (14 atoms): 1,531 to 17,581 s each on 16 vCPUs (Intel Xeon).", "r²SCAN single point of a film, in VASP, 3 runs (14 atoms): 1,741 to 4,237 s each on 16 vCPUs (AMD EPYC, Intel Xeon).", "r²SCAN bands of a film, in VASP (14 atoms): 14,609 s on 16 vCPUs (Intel Xeon).", "r²SCAN single point of a bulk crystal, in VASP (2 atoms): 118 s on 16 vCPUs (AMD EPYC).", "PBEsol bands of a film, in VASP (14 atoms): 2,440 s on 16 vCPUs (AMD EPYC).", "PBEsol single point of a film, in VASP (14 atoms): 1,189 s on 16 vCPUs (Intel Xeon).", "PBEsol single point of a bulk crystal, in VASP (2 atoms): 94 s on 16 vCPUs (AMD EPYC).", "RPBE bands of a film, in VASP (14 atoms): 3,569 s on 16 vCPUs (AMD EPYC).", "RPBE single point of a film, in VASP (14 atoms): 1,357 s on 16 vCPUs (AMD EPYC).", "RPBE single point of a bulk crystal, in VASP (2 atoms): 65 s on 16 vCPUs (AMD EPYC)."]}